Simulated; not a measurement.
{"formula": "BiMg2RhO6", "space_group": "R3", "property": "dielectric response", "method": {"name": "r²SCAN perturbation theory, at 0 K", "program": "dft", "known_error": "In our tests of r²SCAN on salts of Pb or Bi, without spin–orbit coupling, the static permittivity was typically 17% from the measured one and up to 68% (12 crystals), and the electronic permittivity was typically 26% too low where it was over 10 (6 crystals)."}, "notes": ["r²SCAN can greatly overstate the polar distortion of a salt of Pb or Bi, and the frequencies and the static permittivity may then be well off.", "The indices and the reflectance, at normal incidence, hold well below the gap and above the vibrations, and the polarisability is by Clausius and Mossotti's relation. A single permittivity is a mean over directions, and the single index and the reflectance follow from the mean electronic permittivity. The principal indices are listed lowest first, and the birefringence is their spread.", "Tensors have x along a and y in the plane of a and b, and a Born tensor is that of the atom at its site's listed position, with a row for each direction of the field. An element's sites are numbered in the structure's order.", "The listed frequencies are harmonic, at Γ and transverse, with each degenerate set given once. Stability away from Γ wasn't calculated.", "The static permittivity is for a cell that keeps its shape, so it leaves out any part from a piezoelectric strain."], "caution": "Some of these results are doubtful; see the notes after them.", "values": {"static_permittivity": 17.9, "electronic_permittivity": 11.9, "ionic_permittivity": 6.03, "refractive_index": 3.45, "principal_refractive_indices": [3.397, 3.397, 3.545], "birefringence": 0.148, "reflectance_below_the_gap": 0.303, "electronic_polarisability_Å3_per_formula_unit": 21.1, "static_permittivity_tensor": [[17.2, 0, 0], [0, 17.2, 0], [0, 0, 19.3]], "electronic_permittivity_tensor": [[11.5, 0, 0], [0, 11.5, 0], [0, 0, 12.6]], "born_charges_e": [{"site": "Bi", "mean": 5.18, "tensor": [[5.14, -1.05, 0], [1.05, 5.14, 0], [0, 0, 5.28]]}, {"site": "Mg1", "mean": 2.15, "tensor": [[2.22, -0.24, 0], [0.24, 2.22, 0], [0, 0, 2.01]]}, {"site": "Mg2", "mean": 2.01, "tensor": [[2.02, 0.35, 0], [-0.35, 2.02, 0], [0, 0, 1.99]]}, {"site": "Rh", "mean": 1.02, "tensor": [[1.15, 1.32, 0], [-1.32, 1.15, 0], [0, 0, 0.75]]}, {"site": "O1", "mean": -1.69, "tensor": [[-2.04, 0.12, -0.38], [0.61, -1.66, 0.32], [-0.27, -0.47, -1.37]]}, {"site": "O2", "mean": -1.76, "tensor": [[-1.34, -0.01, 0.33], [-0.25, -1.97, 0.12], [0.72, 0.32, -1.96]]}], "infrared_active_frequencies_cm-1": [160, 190, 285, 292, 312, 316, 331, 369, 377, 401, 442, 460, 476, 492, 523, 530, 536, 583], "permittivity_that_each_adds": [0.9, 1.42, 0.18, 0.16, 0.04, 0.35, 0.15, 0.01, 0.11, 0.06, 0.81, 0.49, 0.2, 1.08, 0.05, 0.01, 0.01, 0.0], "other_optical_frequencies_cm-1": [], "highest_polar_longitudinal_frequency_cm-1": 583}, "structure": {"cell": {"a": 5.263, "c": 14.082}, "sites": [["Bi", "3a", 0, 0, 0], ["Mg", "3a", 0, 0, 0.207], ["Mg", "3a", 0, 0, 0.7147], ["Rh", "3a", 0, 0, 0.5099], ["O", "9b", 0.0085, 0.6958, 0.1076], ["O", "9b", 0.0519, 0.3679, 0.271]], "relaxed_in": "r²SCAN", "starting_structure": "a calculated one from the Alexandria database"}, "ground_state": {"method": "r²SCAN", "program": "dft", "energy_above_hull_meV_per_atom": 63, "magnetic_order": "none"}, "notes_on_the_results": {"notes": ["The k-mesh may be coarse for the vibrations. It wasn't refined further, since a small error in their forces would change the static permittivity by under 4%.", "The least direct gap is only 0.40 eV in r²SCAN, whose gaps are usually too narrow, and spin–orbit coupling is left out, so the electronic permittivity and the figures that follow from it may be far off.", "Of the 6.03 that the ions add to the mean permittivity, 1.42 comes from the vibration at 190 cm⁻¹ (kinetic energy 49% Bi, 31% Rh and 12% O), 1.08 from that at 492 cm⁻¹ (80% O and 10% Rh) and 0.90 from that at 160 cm⁻¹ (44% Bi, 23% Rh, 17% O and 16% Mg). The polar vibrations' mean frequency, weighted by what each adds and taken over inverse squares, is 249 cm⁻¹.", "The lowest optical vibration's kinetic energy is 44% Bi, 23% Rh, 17% O and 16% Mg, and the highest one's 97% O.", "The remaining notes are on the crystal's structure and ground state.", "In r²SCAN, a gap as narrow as this crystal's is often half the real one, or less."]}, "run_times": {"this_property": ["r²SCAN DFPT Γ-point phonons, permittivity and Born charges with their ground state (10 atoms, 7×7×7 k-mesh, further k-points of its own for the field's response): 1.8 min on 16 vCPUs (Intel Xeon)."]}}